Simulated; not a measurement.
{"formula": "TlCdMoF7", "space_group": "Cmcm", "property": "orbital make-up of the electronic states", "method": {"name": "r²SCAN+U (U = 2.7 eV on Mo), with Löwdin's projections of the states", "program": "our DFT code", "known_error": "In our tests on eleven compounds of Cr to Ni, VASP's U, which acts on other orbitals than our DFT code's, gave the d states 1 to 9 points more of the valence edge, in one made the lowest empty state another band's, and moved the d states' centre up by up to 0.4 eV and the anion's p down by up to 0.6 in the five where those were compared, while another choice of orbitals often changes a share by 10 to 60% of itself."}, "notes": ["Our DFT code projects the states on free atoms' orbitals, made orthogonal by Löwdin's method, and our own script averages over energy, so counts and shares are approximate.", "A shell's centre is the mean energy of the middle 80% of its filled states, over all its element's atoms, and its marks are the means around their 10% and 90% points. Its count includes its share of the bonds, so a formally empty shell has one too.", "What a shell has below the lowest energy that is counted, as in the 2s bands of N, O and F, is left out, so its count can be short.", "In our tests against measurement (in arXiv:1505.05245 and arXiv:2007.11150), r²SCAN put the d states of Zn and Cd 1.6 to 3.2 eV too high.", "Energies are from the valence-band top, and states are counted down to −12 eV, or −17 for Tl 6s and Cd 4d. A shell may have gaps between its marks, so its centre is a mean and needn't be a level. Weight in a distant band can pull a mark far out, and the centre too.", "The U lowers the filled states of the shell that it acts on and raises the empty ones, so these figures depend on its size.", "The shares of the highest filled and the lowest empty state are means over any states that are degenerate with them. Those within 0.3 eV can differ, since a flatter band nearby can outweigh that state.", "The rest of the states lies in shells that aren't named, such as most elements' outer s, or in no orbital, as between the atoms. Most metals' empty p shells aren't projected on, so their neighbours' counts and shares take in part of that weight.", "These states are calculated without spin–orbit coupling, which would split Tl 6p.", "The remaining notes are on the crystal's structure and ground state.", "The gap in r²SCAN+U may be too narrow, but a U on Mo or W can also open a gap in a crystal that is really a metal.", "r²SCAN+U can choose the wrong magnetic order, or give one to a crystal that really has none."], "caution": "The crystal's structure or ground state is in some doubt; see the notes after the results.", "values": {"filled_shells": {"Tl 6s": {"electrons_per_atom": 1.9, "centre_eV": -2.72, "lower_mark_eV": -5.3, "upper_mark_eV": -1.7}, "Tl 6p": {"electrons_per_atom": 0.3, "centre_eV": -4.17, "lower_mark_eV": -6.0, "upper_mark_eV": -1.9}, "Cd 4d": {"electrons_per_atom": 9.9, "centre_eV": -6.58, "lower_mark_eV": -7.4, "upper_mark_eV": -3.8}, "Mo 4d": {"electrons_per_atom": 3.4, "centre_eV": -3.66, "lower_mark_eV": -6.4, "upper_mark_eV": -0.1}, "F 2p": {"electrons_per_atom": 5.6, "centre_eV": -4.02, "lower_mark_eV": -6.1, "upper_mark_eV": -2.6}}, "shares_within_0.3_eV_of_the_valence_band_top_percent": {"Mo 4d": 58, "F 2p": 38, "Tl 6p": 1, "Tl 6s": 1, "the rest": 3}, "shares_within_0.3_eV_of_the_conduction_band_bottom_percent": {"Mo 4d": 67, "F 2p": 20, "Tl 6p": 4, "the rest": 9}, "shares_of_the_highest_filled_state_percent": {"Mo 4d": 54, "F 2p": 41, "Tl 6s": 3, "the rest": 3}, "shares_of_the_lowest_empty_state_percent": {"Mo 4d": 65, "F 2p": 14, "Tl 6p": 8, "the rest": 13}, "other_spins_edge_below_the_valence_band_top_eV": 1.58, "other_spins_edge_above_the_conduction_band_bottom_eV": 0.61, "top_and_bottom_have_opposite_spins": false}, "structure": {"cell": {"a": 6.756, "b": 10.905, "c": 8.46}, "sites": [["Tl", "4a", 0, 0, 0], ["Cd", "4c", 0, 0.3095, 0.25], ["Mo", "4c", 0, 0.6956, 0.25], ["F", "4c", 0, 0.5144, 0.25], ["F", "8f", 0, 0.298, 0.5118], ["F", "8g", 0.1731, 0.8488, 0.25], ["F", "8g", 0.2109, 0.1428, 0.25]], "relaxed_in": "r²SCAN+U (U = 2.7 eV on Mo)", "starting_structure": "a calculated one from the Open Quantum Materials Database"}, "ground_state": {"method": "r²SCAN+U", "program": "our DFT code", "energy_above_hull_meV_per_atom": 0, "magnetic_order": "ferromagnetic", "kind_of_order_is_decided_in_this_method": false}, "notes_on_the_results": {"notes": ["The remaining notes are on the crystal's structure and ground state.", "The magnetic order is undecided, since the lowest states are too close to rank with confidence.", "The gap depends on the order: in r²SCAN+U and on the same k-points, another state, with opposed spins and no net moment, has a gap that is 0.16 eV wider.", "The electrons with a U may settle in several states, and this is the lowest that a search found in this cell."]}, "run_times": {"this_property": ["Our DFT code, r²SCAN+U single point with density of states (20 atoms, 75 k-points, 700-point k-mesh for the density of states, spin-polarised): 44 s on 16 vCPUs (AMD EPYC)."]}}